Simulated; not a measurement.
{"formula": "CuAlTeSe", "space_group": "Cc", "property": "surface energy and band edges", "of": {"face": "(0 1 0)", "termination": "AlTeSe, with Cu at 0.15 Å beneath it as cut"}, "method": {"name": "r²SCAN on a slab, with HSE06 for the band edges that are marked so", "program": "dft", "known_error": "In our tests on ten faces, ionisation energies were on average 0.4 eV off in HSE06 and 0.8 in r²SCAN, and up to 1.1 and 1.7 too low (MgO), and seven faces' affinities 0.3 and 0.4 eV off on average, and up to 0.9 and 1.2; the surface energy is untested."}, "notes": ["The band edges are the crystal's own, and leave out the face's states in the gap.", "The cut breaks 4.2 Al–Se (2.43 Å) and 4.2 Cu–Te (2.58 Å) bonds per nm², for the two new faces together.", "The slab is bare and stoichiometric. A learned potential (PET-OMat) chose its cut and starting positions, from which r²SCAN relaxed it, with its middle held. A reconstruction may have been missed.", "The values leave out spin–orbit coupling.", "The remaining notes are on the crystal's structure and ground state.", "r²SCAN puts Cu's and Ag's filled d levels too high, so such a compound's gap is typically 0.6 to 1.1 eV too narrow, and can close."], "structure": {"cell": {"a": 8.228, "b": 8.225, "c": 7.037, "beta": 124.99}, "sites": [["Cu", "4a", 0, 0.1375, 0], ["Al", "4a", 0.0245, 0.3869, 0.499], ["Te", "4a", 0.1355, 0.1218, 0.7498], ["Se", "4a", 0.1385, 0.3758, 0.2491]], "relaxed_in": "r²SCAN", "starting_structure": "a calculated one from the Open Quantum Materials Database", "slab": {"atoms": 40, "thickness_A": 20.6, "surface_cell": {"a": 7.04, "b": 7.13, "gamma": 109.0}}}, "values": {"surface_energy_J_per_m2": 0.42, "ionisation_energy_eV": 5.09, "electron_affinity_eV": 3.58, "ionisation_energy_hse06_eV": 5.64, "electron_affinity_hse06_eV": 3.47, "gap_at_face_eV": 1.29, "empty_surface_states_below_conduction_bottom_eV": 0.22, "tensile_surface_stress_averaged_over_directions_N_per_m": 0.5, "outer_atoms_move_out_from_slab_middle_A": {"Se": 0.31, "Te": 0.08, "Al": -0.73}}, "ground_state": {"method": "r²SCAN", "program": "dft", "energy_above_hull_meV_per_atom": 16, "magnetic_order": "none"}, "notes_on_the_results": {"notes": ["Another cut of this face gives 0.4 J/m²."]}, "run_times": {"this_property": ["The learned potential PET-OMat, first guess at the structure, which DFT may not use (8 atoms): 12 s on 4 vCPUs (AMD EPYC).", "The learned potential PET-OMat, screening and relaxations of candidate slabs, 3 runs (at most 128 atoms): from 52 s (1 face) to 3.5 min (14 faces) on 16 vCPUs (Intel Xeon), summing to 5.3 min.", "r²SCAN relaxation in a fixed cell, 12 runs (9 k-points, cell with vacuum): from 25 s (24 atoms, 5 steps) to 58 s (40 atoms, 5 steps) on 16 vCPUs (AMD EPYC), summing to 7.0 min.", "r²SCAN single point, 11 runs: from 13 s (8 atoms, 54 k-points) to 58 s (24 atoms, 9 k-points, cell with vacuum) on 4 vCPUs (AMD EPYC), summing to 5.8 min.", "r²SCAN single point, 14 runs (cell with vacuum): from 20 s (24 atoms, 12 k-points) to 62 s (32 atoms, 12 k-points) on 16 vCPUs (AMD EPYC), summing to 6.3 min.", "r²SCAN single point with band energies, 6 runs (cell with vacuum): from 56 s to 72 s (both of those: 32 atoms, 12 k-points, bands at 29 k-points) on 16 vCPUs (AMD EPYC), summing to 6.5 min.", "r²SCAN single point with band energies, 2 runs (8 atoms, bands at 1 k-point): 8 s (36 k-points) and 10 s (60 k-points) on 4 vCPUs (AMD EPYC).", "HSE06 single point with band energies (8 atoms, 60 k-points, bands at 3 k-points): 35 s on 16 vCPUs (AMD EPYC).", "HSE06 single point, 6 runs (24 atoms, cell with vacuum): from 5.1 min (4 k-points) to 12 min (6 k-points) on 16 vCPUs (AMD EPYC), summing to 46 min.", "Together these used 20 vCPU-hours.", "These runs were for 6 cuts of its faces together."]}}